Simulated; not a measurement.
{"formula": "TiCo", "space_group": "Pm-3m", "property": "relaxed structure and ground state", "method": {"name": "PBE0", "program": "dft", "in_general": "The crystal is relaxed with density functional theory in a plane-wave PAW code, using PBE0, a hybrid functional with a quarter of exact exchange, with spin. DFT starts from a learned potential's guess (PET-MAD or PET-OMat) where that lies near the starting structure, and from the starting structure too where the guess goes far. A few collinear magnetic orders are tried wherever a moment survives, and the relaxation keeps the starting symmetry unless such an order lowers it. All this is at 0 K, for perfectly ordered crystals, without zero-point energy, spin–orbit coupling, a Hubbard U or long-range dispersion forces. Here r²SCAN relaxes each crystal first and searches its magnetic orders. PBE0 then relaxes it again on a coarser k-mesh, and its energy is corrected to the usual mesh by the change that r²SCAN shows between the two. In HSE06, where we tested it, that leaves an error of about 2 meV per atom in an insulator, and up to 20 in a metal. Where both functionals give a crystal no moments and a gap of over 0.15 eV, and r²SCAN shows that the coarser mesh displaces its structure, that is corrected in the same way.", "caveats": ["In a magnetic alloy or element, PBE0 has several states of the d orbitals, and one of lower symmetry may lie below this one. In our tests in HSE06 one did in four of eight such metals, by 0.04 to 0.21 eV per atom. Opposed spins can themselves lower the symmetry and reach such a state, so the difference between the two orders may be off by as much.", "The hcp Co that was compared keeps the crystal's symmetry. In our tests in HSE06, a state of its d orbitals with lower symmetry lay up to 0.11 eV per atom below that, though still above fcc Co."]}, "notes": ["In a magnetic alloy or element, PBE0 has several states of the d orbitals, and one of lower symmetry may lie below this one. In our tests in HSE06 one did in four of eight such metals, by 0.04 to 0.21 eV per atom. Opposed spins can themselves lower the symmetry and reach such a state, so the difference between the two orders may be off by as much.", "PBE0 began from r²SCAN's result, and ran on a coarser k-mesh. Its energy is corrected to the usual mesh by the change that r²SCAN shows between the two, which in a metal leaves it uncertain by 5 to 20 meV per atom.", "The hcp Co that was compared keeps the crystal's symmetry. In our tests in HSE06, a state of its d orbitals with lower symmetry lay up to 0.11 eV per atom below that, though still above fcc Co."], "structure": {"cell": {"a": 3.018}, "sites": [["Ti", "1a", 0, 0, 0], ["Co", "1b", 0.5, 0.5, 0.5]], "relaxed_in": "PBE0", "starting_structure": "a calculated one from the Materials Project", "before_relaxation": {"space_group": "Pm-3m", "cell": {"a": 2.986}, "sites": [["Ti", "1a", 0, 0, 0], ["Co", "1b", 0.5, 0.5, 0.5]]}}, "values": {"volume_Å3_per_atom": 13.74, "density_g_per_cm3": 6.45, "band_gap_eV": 0.0, "magnetic_order": "ferrimagnetic", "net_spin_moment_μB_per_formula_unit": 0.92, "largest_atomic_spin_moment_μB": 1.79}, "notes_on_the_results": {"notes": ["Relaxed TiCo: space group Pm-3m, 2 atoms in the primitive cell, 13.74 Å³ per atom, 6.45 g/cm³", "Neighbours: Ti has 8 Co at 2.61 Å and 6 Ti at 3.02 Å. Co has 8 Ti at 2.61 Å and 6 Co at 3.02 Å.", "Formation energy: −0.480 eV per atom, from ω-Ti (space group P6/mmm; PBE0 puts this form 12 meV per atom lower than hcp Ti) and ferromagnetic fcc Co (space group Fm-3m; PBE0 puts this form 130 meV per atom lower than hcp Co).", "Magnetism: ferrimagnetic, with a net moment of 0.92 μB per formula unit (μ₀M = 0.388 T). The moments within atomic spheres, whose radii are about 0.4 of each atom's shortest bond and so grow with it, are Ti −0.51, Co 1.79 μB. r²SCAN searched the magnetic orders from seven collinear starts, and its best whose large Co spins aren't parallel was then relaxed in PBE0 too. In PBE0 that lies 156 meV per Co above the ferrimagnet that is given here, give or take 40 on these k-meshes. In r²SCAN itself, the best order with opposed spins lies 84 meV per Co above parallel spins.", "r²SCAN had relaxed the crystal to 13.34 Å³ per atom.", "Band gap (PBE0): none, so it is a metal."]}, "run_times": {"this_calculation": ["r²SCAN single point, 12 runs: from 4 s (2 atoms, 500 k-points, spin-polarised) to 26 s (4 atoms, 3,872 k-points, spin-polarised) on 4 vCPUs, summing to 2.5 min.", "r²SCAN single point (8 atoms, 2,048 k-points, spin-polarised): 12 s on 16 vCPUs (AMD EPYC).", "r²SCAN relaxation, 4 runs (spin-polarised): from 9 s (2 atoms, 8,192 k-points, 4 steps) to 23 s (4 atoms, 810 k-points, 6 steps) on 4 vCPUs, summing to 52 s.", "r²SCAN relaxation, 2 runs (spin-polarised): 10 s (8 atoms, 392 k-points, 6 steps) and 20 s (4 atoms, 3,872 k-points, 5 steps) on 16 vCPUs.", "PBE0 single point, 6 runs (spin-polarised): from 2.0 min (2 atoms, 2,048 k-points) to 11 min (4 atoms, 1,024 k-points) on 16 vCPUs, summing to 30 min.", "PBE0 relaxation, 2 runs (spin-polarised): 5.7 min (2 atoms, 2,048 k-points, 4 steps) and 18 min (4 atoms, 1,024 k-points, 5 steps) on 16 vCPUs (Intel Xeon).", "Together these used 15 vCPU-hours."]}}